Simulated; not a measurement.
{"formula": "Mg3Ag3Al2", "space_group": "Immm", "property": "orbital make-up of the electronic states", "method": {"name": "r²SCAN, with Löwdin's projections of the states", "program": "our DFT code", "known_error": "In our tests on 61 crystals, our DFT code and VASP agreed within 0.05 eV on a centre and 1 point on a share nine times in ten, but another choice of orbitals often changes a share by 10 to 60% of itself, and typically moves a centre by 0.1 eV, or by 0.3 for an early metal's d and 0.7 for a metal's p."}, "notes": ["Our DFT code projects the states on free atoms' orbitals, made orthogonal by Löwdin's method, and our own script averages over energy, so counts and shares are approximate.", "A shell's centre is the mean energy of the middle 80% of its filled states, over all its element's atoms, and its marks are the means around their 10% and 90% points. Its count includes its share of the bonds, so a formally empty shell has one too.", "Energies are from the Fermi level, and states are counted down to −12 eV, or −17 for Al 3p. A shell may have gaps between its marks, so its centre is a mean and needn't be a level. Weight in a distant band can pull a mark far out, and the centre too.", "Densities of states are of both spins, and are converged to about 5%, except beside narrow peaks and in dips. Those at the Fermi level are averaged over about 0.1 eV, so beside a steep edge they take in its tail."], "caution": "Some of these results are doubtful; see the notes after them.", "structure": {"cell": {"a": 3.23, "b": 4.715, "c": 18.62}, "sites": [["Mg", "2a", 0, 0, 0], ["Mg", "4j", 0.5, 0, 0.3757], ["Ag", "2c", 0.5, 0.5, 0], ["Ag", "4j", 0.5, 0, 0.1284], ["Al", "4i", 0, 0, 0.2441]], "relaxed_in": "r²SCAN", "starting_structure": "a calculated one from the Alexandria database"}, "values": {"filled_shells": {"Ag 4d": {"electrons_per_atom": 9.8, "centre_eV": -5.72, "lower_mark_eV": -6.4, "upper_mark_eV": -4.9}, "Al 3p": {"electrons_per_atom": 2.6, "centre_eV": -3.83, "lower_mark_eV": -7.7, "upper_mark_eV": -0.8}}, "states_at_the_fermi_level_per_eV_per_atom": 0.27, "mean_states_per_eV_per_atom_in_ranges_from_the_fermi_level": {"−1.5 to 0 eV": 0.28, "−0.3 to 0 eV": 0.27, "0 to 0.3 eV": 0.3, "0 to 1.5 eV": 0.32}, "shares_at_the_fermi_level_percent": {"Al 3p": 26, "Ag 4d": 5, "the rest": 69}, "states_at_the_fermi_level_per_eV_per_atom_of_its_element": {"Ag 4d": 0.035, "Al 3p": 0.29}}, "ground_state": {"method": "r²SCAN", "program": "our DFT code", "energy_above_hull_meV_per_atom": 65, "magnetic_order": "none"}, "notes_on_the_results": {"notes": ["Within 1.5 eV of the Fermi level the density of states, per eV and atom and averaged over about 0.1 eV, is highest (0.36) at +1.45 eV. Within 1.5 eV of the Fermi level it is lowest (0.25) at −0.35 eV.", "The rest of the states lies in shells that aren't named, such as most elements' outer s, or in no orbital, as between the atoms. At the Fermi level it is so large that the named shells are a poor description. Most metals' empty p shells aren't projected on, so their neighbours' counts and shares take in part of that weight."]}, "run_times": {"this_property": ["Our DFT code, r²SCAN single point with density of states (8 atoms, 11×11×11 k-mesh, 21×21×21 k-mesh for the density of states): 43 s on 16 vCPUs (AMD EPYC)."]}}